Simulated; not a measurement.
{"formula": "NiSbP", "space_group": "P2_13", "property": "optical response and colour of a metal", "method": {"name": "r²SCAN", "program": "dft", "known_error": "In our tests on 21 metals, its reflectance near 633 nm missed the measured one by 4 percentage points in the median, but by 19 to 28 in copper, TiN and AuAl₂, and in an earlier test by 38 in VN."}, "notes": ["The spectrum is that of independent particles, without local fields or spin–orbit coupling. The free electrons' damping isn't calculated, but taken as 0.1 eV. The transitions between bands are smeared by 0.1 eV, and their lifetimes, which would smooth peaks and dips, are left out.", "A reflectance is a flat surface's at normal incidence, and the colour is that of its mirror reflection in daylight. They and ε are means over polarisations. The film is free-standing and has that mean ε, and the sunlight is AM1.5G. The sphere is far smaller than the wavelength, and a value for a range is a mean over photon energy.", "The lowest plasmon is taken as the first energy at which ε₁ rises through zero with an ε₂ under 2, or under 5 if that zero is sharp. The strongest peak of energy loss can lie far higher. Over 8 eV ε₁ often grazes zero, so the plasmon can be many eV wide, and another zero could have counted. Its energy hasn't been tested against measurement."], "structure": {"cell": {"a": 5.858}, "sites": [["Ni", "4a", 0.2715, 0.2715, 0.2715], ["Sb", "4a", 0.626, 0.626, 0.626], ["P", "4a", 0.8754, 0.8754, 0.8754]], "relaxed_in": "r²SCAN", "starting_structure": "a calculated one from the Alexandria database"}, "values": {"unscreened_plasma_energy_of_free_electrons_eV": 2.12, "lowest_plasmon_eV": 19.19, "interband_onset_eV": null, "reflectance_percent": {"450 nm": 61, "550 nm": 61, "633 nm": 62, "650 nm": 61}, "permittivity_at_633_nm": {"ε1": 12, "ε2": 42}, "interband_ε2": {"0.5 eV": 18, "0.75 eV": 23, "1 eV": 30, "1.25 eV": 32, "1.5 eV": 37, "2 eV": 41, "3 eV": 25, "5 eV": 8.6}, "colour_CIELAB": {"L*": 83, "a*": 1, "b*": 0, "C*": 1}, "sunlight_absorbed_by_an_opaque_piece_percent": 41, "daylight_through_a_10_nm_film_percent": 11, "absorption_of_a_small_sphere_in_water_um2_per_um3": {"400 to 700 nm": 8.0, "700 to 1350 nm": 2.3}, "mean_interband_ε2_from_800_to_2500_nm": 28}, "ground_state": {"method": "r²SCAN", "program": "dft", "energy_above_hull_meV_per_atom": 92, "magnetic_order": "none"}, "notes_on_the_results": {"notes": ["The mean ε₁ first rises through zero at 0.30 eV, but with an ε₂ of 53 that is too damped to count as a plasmon. The lowest zero that is sharp, or has little loss, is the plasmon at 19.19 eV.", "Up to 8 eV, the mean ε₂ of the transitions between bands has local peaks of 42 at 1.9 eV and 6.5 at 6.7 eV. It is already over 1 at 0.3 eV, the lowest energy that is looked at, so no onset is given. A clear window, in which it stays under 1 just above the plasmon, is looked for only where the plasmon lies under 5 eV.", "The absorption of a small sphere of it in water has no strong, clear peak between 0.5 and 5 eV, but rises to 55 μm² per μm³ by 5 eV. The sphere's plasmon needs ε₁ near −3.5 and a small ε₂."]}, "run_times": {"this_property": ["r²SCAN single point with independent-particle optics (12 atoms, 432 k-points, 159 bands, k·p interpolation between the k-points): 94 s on 4 vCPUs (AMD EPYC)."]}}